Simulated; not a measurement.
{"formula": "La2Ag3Al", "space_group": "Cm", "property": "relaxed structure and formation energy", "method": {"name": "r²SCAN", "program": "dft", "known_error": "On alloys and other crystals with few anions or none in our tests, it missed measured formation enthalpies by 0.05 eV per atom and volumes by 1.5% on average. Its competing phases and elements may have used any of our builds. Put on one zero, their energies agreed within 0.13 meV per atom in nine of ten, but about one magnetic run in fifty ended in another state."}, "notes": ["A learned potential took the relaxation's first steps, and DFT finished it. No distortion of lower symmetry was looked for, except any that an order of spins or orbitals brings, so the crystal may be unstable against one.", "The hull is built from a list of measured and predicted phases of these elements, in the same method. Most of those were relaxed by a learned potential and then loosely by DFT, which in a few left the potential's cell as it was.", "In our tests the cohesive energies of 22 transition metals missed by 0.4 eV per atom on average, and a compound carries its elements' errors in proportion.", "The states at the Fermi level are averaged over about 0.1 eV.", "A label such as La1 counts that element's sites, in the structure's order.", "The formation energy is relative to double hcp La, fcc Ag and fcc Al.", "Our list of phases has no other structure of this formula, so none was compared."], "structure": {"cell": {"a": 10.87, "b": 4.732, "c": 7.522, "beta": 131.26}, "sites": [["La", "2a", 0, 0, 0], ["La", "2a", 0.0795, 0, 0.5852], ["Ag", "2a", 0.3654, 0, 0.5716], ["Ag", "2a", 0.3891, 0, 0.1866], ["Ag", "2a", 0.7019, 0, 0.0135], ["Al", "2a", 0.712, 0, 0.4042]], "relaxed_in": "r²SCAN", "before_relaxation": {"source": "a guess, made by putting other elements into another crystal's structure, and relaxing or resizing it with learned potentials", "space_group": "Cm", "cell": {"a": 10.837, "b": 4.743, "c": 7.41, "beta": 131.03}, "sites": [["La", "2a", 0, 0, 0], ["La", "2a", 0.0822, 0, 0.5922], ["Ag", "2a", 0.3652, 0, 0.5703], ["Ag", "2a", 0.3916, 0, 0.1896], ["Ag", "2a", 0.7026, 0, 0.0205], ["Al", "2a", 0.7109, 0, 0.4077]]}}, "values": {"formation_energy_eV_per_atom": -0.353, "energy_above_hull_meV_per_atom": 16, "cohesive_energy_eV_per_atom": 3.7, "band_gap_eV": 0.0, "states_at_fermi_level_per_eV_per_atom": 0.64, "unenhanced_sommerfeld_coefficient_mJ_per_K2_per_mol_of_atoms": 1.5, "density_g_per_cm3": 7.18, "volume_Å3_per_atom": 24.24, "magnetic_order": "none", "dimensions_of_bonding": 3, "is_polar": true, "nearest_neighbours_Å": {"Ag–Al": 2.68, "Ag–Ag": 2.82, "La–Ag": 3.18}, "neighbours": {"La1": "9 Ag at 3.18 to 3.47 Å, 3 Al (2 at 3.30 and 1 at 3.37 Å) and 2 La at 3.75 and 3.89 Å", "La2": "9 Ag at 3.18 to 3.48 Å, 3 Al (1 at 3.26 and 2 at 3.48 Å) and 2 La at 3.75 and 3.89 Å", "Ag1": "2 Al at 2.68 Å, 2 Ag at 2.90 and 3.07 Å and 6 La at 3.18 to 3.45 Å", "Ag2": "1 Al at 2.72 Å, 3 Ag (2 at 2.82 and 1 at 3.07 Å) and 6 La at 3.27 to 3.47 Å", "Ag3": "3 Ag (2 at 2.82 and 1 at 2.90 Å), 1 Al at 2.87 Å and 6 La at 3.18 to 3.48 Å", "Al": "4 Ag (2 at 2.68, 1 at 2.72 and 1 at 2.87 Å) and 6 La at 3.26 to 3.48 Å"}, "lowest_mixture_of_other_formulas": [{"formula": "LaAg2", "space_group": "Imma", "share_of_atoms": 0.5, "formation_energy_eV_per_atom": -0.3, "structure_is_from": "the Materials Project"}, {"formula": "LaAgAl", "space_group": "Imm2", "share_of_atoms": 0.5, "formation_energy_eV_per_atom": -0.439, "structure_is_by_analogy": true}], "energy_above_that_mixture_meV_per_atom": 16}, "notes_on_the_results": {"notes": ["The relaxed crystal is itself among the listed phases, one built by analogy with a form of Sm₂Ag₃Al.", "No lower state came from starting with parallel or opposed spins."]}, "run_times": {"relaxation_and_ground_state": ["The learned potential PET-MAD, first guess at the structure, which DFT may not use (6 atoms): 15 s on 4 vCPUs (AMD EPYC).", "r²SCAN single point, 9 runs (6 atoms): from 11 s (240 k-points, light settings) to 38 s (648 k-points) on 4 vCPUs (AMD EPYC), summing to 3.1 min.", "r²SCAN single point, 4 runs (12 atoms, spin-polarised, light settings): from 16 s (120 k-points) to 31 s (128 k-points) on 16 vCPUs (AMD EPYC), summing to 86 s.", "r²SCAN relaxation (6 atoms, 288 k-points, 5 steps): 14 s on 16 vCPUs (AMD EPYC).", "r²SCAN single point with band energies (6 atoms, 320 k-points, bands at 404 k-points): 16 s on 16 vCPUs (AMD EPYC).", "Together these used 44 vCPU-minutes."]}}